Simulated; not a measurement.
{"formula": "Na4CuPoO6", "space_group": "C2/c", "property": "magnetic ground state among collinear orders", "method": {"name": "r²SCAN+U (U = 3 eV on Cu)", "program": "dft", "known_error": "It can choose the wrong order, or give one to a crystal that really has none, and on three antiferromagnets of divalent Cu in our tests, r²SCAN with a U made the strongest coupling 1.3 to 1.9 times the measured one."}, "notes": ["The moments are spins alone, and a site's is that within a sphere whose radius is about 0.4 of its atom's shortest bond.", "A label such as O1 counts that element's sites, in the structure's order.", "The values with spin–orbit coupling rest on a further run, with no atom moved and the spins started along c. All the others leave it out.", "Nearly all the compounds of Po from which the hull is built are copies of like elements' compounds, so a missing competing phase is likelier than usual.", "In our tests on ten oxides and oxychlorides of divalent Cu, the gap in r²SCAN with a U missed measured ones by 0.4 eV on average, and was from 1.0 too narrow to 0.4 too wide."], "caution": "Some of these results are doubtful; see the notes after them.", "values": {"magnetic_order": "ferromagnetic", "kind_of_order_is_decided_in_this_method": false, "net_moment_μB_per_formula_unit": 1.0, "magnetisation_T": 0.079, "site_moments_μB": {"Cu": 0.66, "O1": 0.08, "O3": 0.08}, "with_spin_orbit": {"sizes_of_spin_moments_μB": {"Cu": 0.66}, "net_spin_moment_μB_per_formula_unit": 1.0}, "without_it_on_the_same_k_points": {"sizes_of_spin_moments_μB": {"Cu": 0.66}, "net_spin_moment_μB_per_formula_unit": 1.0}, "list_of_orders": [{"order": "spins opposed in all of the Cu–Cu pairs at 5.39 Å, none at 5.73 Å and all at 5.77 Å", "energy_meV_per_magnetic_atom": -0.7}, {"order": "spins opposed in half of the Cu–Cu pairs at 5.39 Å, none at 5.73 Å and all at 5.77 Å", "energy_meV_per_magnetic_atom": -0.5}, {"order": "spins opposed in half of the Cu–Cu pairs at 5.39 Å, all at 5.73 Å and half at 5.77 Å", "energy_meV_per_magnetic_atom": -0.5}, {"order": "spins opposed in all of the Cu–Cu pairs at 5.39 Å, none at 5.73 Å and none at 5.77 Å", "energy_meV_per_magnetic_atom": -0.4}, {"order": "parallel spins", "energy_meV_per_magnetic_atom": 0}]}, "structure": {"cell": {"a": 5.728, "b": 10.015, "c": 10.632, "beta": 103.98}, "sites": [["Na", "4e", 0, 0.2268, 0.25], ["Na", "4e", 0, 0.5663, 0.25], ["Na", "8f", 0.2431, 0.4131, 0.501], ["Cu", "4c", 0.25, 0.25, 0], ["Po", "4e", 0, 0.8973, 0.25], ["O", "8f", 0.0727, 0.2494, 0.6227], ["O", "8f", 0.1136, 0.0395, 0.1462], ["O", "8f", 0.1614, 0.38, 0.1216]], "relaxed_in": "r²SCAN+U (U = 3 eV on Cu)", "starting_structure": "a guess, made by putting other elements into another crystal's structure, with its cell estimated from like compounds, by learned potentials and a fit to DFT's volumes"}, "ground_state": {"method": "r²SCAN+U", "program": "dft", "energy_above_hull_meV_per_atom": 0}, "notes_on_the_results": {"notes": ["By their coarse meshes of k-points, the list's energies can be several meV off.", "The lowest orders that were compared lie within 1 meV per magnetic atom of each other, so in this method the crystal would order only below about 10 K, if at all, unless other pairs of spins couple more strongly.", "The magnetic order is undecided, since the lowest states are too close to rank with confidence. One of them has opposed spins and no net moment, and the values are for another.", "No state is clearly lower than this one, of those found from ten collinear starts. The list's distances and energies, per Cu, are from rougher runs with fewer k-points, on the structure relaxed from parallel spins. With the full k-points, and relaxed only where that promised a gain, the best other state lies 0.7 meV per Cu lower. That is so slight that parallel spins are shown by convention. The gap depends on the order: in r²SCAN+U and on the same k-points, another state, with opposed spins and no net moment, has a gap that is 0.07 eV wider. The list leaves out further states, from −0.4 up.", "The electrons with a U may settle in several states, and this is the lowest that a search found in this cell."]}}